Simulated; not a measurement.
{"formula": "Ca2GeO4", "space_group": "Pnma", "property": "band gap's change with temperature", "method": {"name": "the non-adiabatic theory of Allen, Heine and Cardona, with r²SCAN's electrons and harmonic phonons from displaced atoms in a supercell, and a learned potential's thermal expansion", "program": "VASP 6.6.1, with our DFT code for the Born charges, the electronic permittivity and the expansion's effect on the gap; UPET 0.3.1 for the learned potentials; phonopy 4.13.0 to test the phonons; and our own scripts for the force constants, the longest polar waves, Fröhlich's estimate and the expansion", "known_error": "In our tests on tetrahedral group IV, III–V and II–VI semiconductors, 12 slopes near 300 K were typically 12% off measurement, mostly too gentle, and 15 zero-point shifts 40% off (most against the values in Miglio et al., arXiv:2011.12765), mostly too large in size, but other crystals may err far more: in LiH the method missed nearly all of the gap's measured fall from 0 to 300 K."}, "notes": ["Each shift, and each change of the cell, is from the static crystal, whose atoms are at rest. A band edge's shift is positive upward in energy. The edges' wave vectors are the ground state's, and a real or warm crystal may order its valleys otherwise. Excitons, spin–orbit coupling and the phonons' anharmonicity are left out.", "The thermal expansion is by the quasi-harmonic approximation to first order, in the learned potential PET-OMAD, on a structure that the potential relaxed and DFT didn't. Its strains are put on the cell that is given, and DFT gives their effect on the gap.", "Such potentials' expansions are typically 10 to 20% off measurement, and sometimes far more, and they often err on which axis expands more.", "The phonons were calculated in one supercell, of 56 atoms and with one wave vector for its electrons, and interpolated to a mesh of 8×12×16, with a correction for longer polar waves.", "A broadening of the levels by 20 meV leaves the polar phonons' part of the slope unsure by about 20%, and usually too steep.", "Fröhlich's binding, αħω, is what the field of the polar phonons alone would give a carrier at its band edge, and is only for comparison. Its mass is the square of the mean of √m over directions and over the edge's bands, a polar phonon's energy from the edge.", "A band edge's k is in the reciprocal vectors of the cell that is given.", "The gap at 300 K is the ground state's gap plus the shift, so it has that gap's error.", "The remaining notes are on the crystal's structure and ground state.", "The gap in r²SCAN is typically 20 to 30% too narrow, by our tests."], "caution": "Some of these results are doubtful; see the notes after them.", "structure": {"cell": {"a": 11.388, "b": 6.778, "c": 5.238}, "sites": [["Ca", "4a", 0, 0, 0], ["Ca", "4c", 0.2204, 0.25, 0.4922], ["Ge", "4c", 0.4039, 0.25, 0.9303], ["O", "4c", 0.0461, 0.25, 0.7124], ["O", "4c", 0.4072, 0.25, 0.2634], ["O", "8d", 0.1637, 0.5438, 0.2837]], "relaxed_in": "r²SCAN", "starting_structure": "a measured one from the Crystallography Open Database"}, "values": {"slope_at_300_K_meV_per_K": -0.92, "zero_point_shift_meV": -596, "shift_at_300_K_meV": -741, "change_from_0_to_300_K_meV": -145, "band_gap_at_300_K_in_r²SCAN_eV": 3.58, "by_vibrations_at_a_fixed_lattice": {"slope_at_300_K_meV_per_K": -0.82, "zero_point_shift_meV": -565, "shift_at_300_K_meV": -694}, "by_thermal_expansion": {"slope_at_300_K_meV_per_K": -0.1, "zero_point_shift_meV": -30, "shift_at_300_K_meV": -47}, "valence_edge_at_a_fixed_lattice": {"at": "the zone-boundary point k = (0, 0, 0.5)", "slope_at_300_K_meV_per_K": 0.52, "zero_point_shift_meV": 379, "shift_at_300_K_meV": 462}, "conduction_edge_at_a_fixed_lattice": {"at": "Γ", "slope_at_300_K_meV_per_K": -0.3, "zero_point_shift_meV": -187, "shift_at_300_K_meV": -232}, "frohlich_coupling": {"hole": 7.0, "electron": 2.0}, "frohlich_binding_meV": {"hole": 458, "electron": 135}, "frohlich_mass_m_e": {"hole": 5.4, "electron": 0.47}, "mean_electronic_permittivity": 3.0, "mean_static_permittivity": 7.8, "mean_polar_phonon_meV": 66, "mean_phonon_meV": 44, "rms_displacement_along_one_axis_pm": {"O": {"0 K": 5.7, "300 K": 8.7}, "Ca": {"0 K": 4.7, "300 K": 8.4}, "Ge": {"0 K": 3.6, "300 K": 7.1}}, "volume_change_in_a_learned_potential_percent": {"0 K": 0.81, "300 K": 1.24}, "axes_change_at_300_K_in_a_learned_potential_percent": {"a": 0.24, "b": 0.55, "c": 0.44}}, "ground_state": {"method": "r²SCAN", "program": "our DFT code", "energy_above_hull_meV_per_atom": 0, "band_gap_eV": 4.32, "magnetic_order": "none"}, "notes_on_the_results": {"notes": ["A second learned potential, PET-MAD, gives its own expansion, likewise of a structure that it relaxed, which moves the gap by −29 meV at 0 K and −44 meV at 300 K, with a slope of −0.093 meV/K.", "Halving that mesh moves the shifts at 0 and 300 K by 14 and 14 meV, and the slope by 0.00 meV/K.", "A hole couples so strongly that it may well trap itself, which this theory leaves out.", "In VASP's runs for the vibrations, the gap between the wave vectors of the ground state's edges is 4.29 eV before any shift.", "The remaining notes are on the crystal's structure and ground state.", "Learned potentials relaxed some other structures of this formula and put them higher, and DFT didn't calculate them, so one may still be lower."]}, "run_times": {"this_property": ["Our DFT code, r²SCAN single point (28 atoms, 24 k-points): 15 s on 4 vCPUs (AMD EPYC).", "Our DFT code, r²SCAN single point, 7 runs (28 atoms, 108 k-points): 9 to 22 s each on 16 vCPUs (AMD EPYC), summing to 1.7 min.", "Our DFT code, r²SCAN DFPT permittivity and Born charges with their ground state (28 atoms, 24 k-points, further k-points of its own for the field's response): 15 s on 16 vCPUs (AMD EPYC).", "The learned potential PET-OMAD, relaxation, and quasi-harmonic phonons in supercells (28-atom unit cell): 13 min on 4 vCPUs (AMD EPYC).", "Our DFT code, r²SCAN single point with band energies, 7 runs (28 atoms, 24 k-points, bands at 28 k-points): 10 to 11 s each on 16 vCPUs (AMD EPYC), summing to 73 s.", "The learned potential PET-MAD, relaxation, and quasi-harmonic phonons in supercells (28-atom unit cell): 10 min on 4 vCPUs (Intel Xeon)."]}}